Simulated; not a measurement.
{"formula": "MgHf2MnIr2Al2", "space_group": "P-4m2", "property": "Bader charges", "method": {"name": "r²SCAN, with Bader's analysis of the density", "program": "our DFT code", "known_error": "In our tests on over 100 crystals, our DFT code's and VASP's mean charges of an element differed by 0.01 e in the median, and by about 0.3 e at most, in perchlorates, where our DFT code's match a calculation with all the electrons."}, "notes": ["Sites are numbered by element in the order of the structure's list, and are given only where an element's atoms differ by 0.05 e or more.", "A Bader charge is not an oxidation state: in a salt it's usually smaller, and in an alloy it also counts how the atoms share the space.", "Our own script averages the atoms' charges, and gives any maximum of the density on a bond between two like atoms of a non-metal or metalloid to those atoms.", "Electrons between the atoms, as in an electride, count as an atom's unless the density has a maximum there.", "The values leave out spin–orbit coupling.", "The remaining notes are on the crystal's structure and ground state.", "r²SCAN can give a metal moments that are too large, or that the real one lacks, and can choose the wrong order."], "values": {"mean_charges_e": {"Mg": 1.55, "Hf": 1.42, "Mn": 0.15, "Ir": -3.54, "Al": 1.27}, "charges_of_unlike_sites_e": {"Ir1": -3.62, "Ir2": -3.46}, "mean_basin_volumes_Å3": {"Mg": 5.4, "Hf": 13.8, "Mn": 13.7, "Ir": 31.5, "Al": 9.5}}, "structure": {"cell": {"a": 4.507, "c": 6.335}, "sites": [["Mg", "1a", 0, 0, 0], ["Hf", "2g", 0, 0.5, 0.2548], ["Mn", "1c", 0.5, 0.5, 0.5], ["Ir", "1b", 0.5, 0.5, 0], ["Ir", "1d", 0, 0, 0.5], ["Al", "2g", 0, 0.5, 0.7442]], "relaxed_in": "r²SCAN", "starting_structure": "a calculated one from the Open Quantum Materials Database"}, "ground_state": {"method": "r²SCAN", "program": "our DFT code", "energy_above_hull_meV_per_atom": 60, "magnetic_order": "antiferromagnetic"}, "run_times": {"this_property": ["Our DFT code, r²SCAN single point with Bader charges (16 atoms, 360 k-points, spin-polarised): 94 s on 16 vCPUs (Intel Xeon)."]}}